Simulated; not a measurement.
{"subject": "A step of wet etching: the In–Sb bond of In(OH)₂(H₂O)–SbH₂, attacked in water by HCl, with 3 further water molecules", "context": "The cluster is a free molecule that stands for one site of InSb, with no lattice to hold it. A metal starts with at most four neighbours here, fewer than it has in many solids, and so may react far more easily than its film. Its levels include its uptake of water, which is taken to be fast, so they aren't like for like with a nonmetal's. It can take up only the case's own few waters, which it shares with any second metal, so it may still have too few. The etchant is met in hydrochloric acid and the SC-2 clean. Clusters and etchants are crossed systematically, so this needn't be a workable etch, and one step's rate isn't a film's etch rate.", "cluster_smiles": "[OH][In:1]([OH])(<-[OH2])[SbH2:2]", "etchant_smiles": "[ClH:3]", "numbered_atoms": "1 is the centre, 2 leaves it, and 3 or an atom like it attacks. Protons on N, O, S and halogens are free to move, so the names are of the starting forms.", "total_charge": 0, "method": {"search": "A learned potential (OrbMol-v2), with a correction for the solvent that we fitted to DFT, searched at random for the complexes, intermediates and saddles, with protons passing directly or by way of the other molecules. It kept only paths on which the named etchant breaks the named bond, though a water may bind the centre too, and which leave the cluster's other bonds whole. So an attack by another of the molecules, on another bond or on a capping group may be faster. Most of that search ran on a quicker network that we taught to copy the potential, which then refined the lowest. A second search tried more of the waters on each metal, and other ways of sharing them and their protons, at the minima and saddles of the likelier paths, and a third did so again at those that then seemed to decide the barrier. DFT converged those that seemed clearly lower, and ωB97M-V chose among them. B3LYP-D4 binds each of a metal's ligands about 10 kJ/mol more weakly than ωB97M-V. That, and its liking for H₃O⁺, were then allowed for in choosing those forms, the paths and the side wells. All structures are closed shells, so no path by way of radicals, or of the solid's own electrons and holes, was searched.", "structures_and_vibrations": "B3LYP-D4 in PySCF, in a C-PCM continuum of water with SMD's radii (but at least 2 Å for metals), then converged the lowest candidates, followed each saddle downhill to both its ends by relaxations in short steps, and gave the vibrations, by differences of its forces. Its basis is def2-SVP on H to F, and def2-TZVP on heavier atoms without the main groups' f functions, with diffuse functions on N, chalcogens and halogens. Every structure, vibration and energy here is from DFT or beyond. ", "energies": "Final energies are single points by PySCF, in the def2-TZVPD basis with density fitting, in SMD's continuum of water at 25 °C, with SMD18's radii for Br and I and at least 2 Å for each metal. Elements past Kr have def2's scalar-relativistic core potentials, and there is no other relativity, no spin–orbit coupling and no counterpoise correction. The second continuum is C-PCM, with 1.2 times the van der Waals radii (1.32 Å for H, and at least 2.4 Å for metals) and no surface tensions. The values in a vacuum are on the same structures. There most ions with two or more negative charges don't bind their last electrons, which only the basis holds in. CCSD(T) is a composite estimate of its basis limit in a vacuum, with ωB97M-V's solvation energy added: Hartree–Fock in quadruple zeta, MP2's correlation extrapolated from triple and quadruple zeta (both by PySCF), and Psi4's DLPNO-CCSD(T) less its local MP2 in triple zeta, with its normal cut-offs, but for a tight one on pairs and looser ones on triples. The bases are jun-cc-pV(n+d)Z for H, B to F and Al to Cl, cc-pwCVnZ for the d block, and aug-cc-pwCVnZ less its highest diffuse shell for the heavier p block, with core potentials from Cu on. The d block's outer cores and the heavier p block's d shells are correlated, and other cores are frozen. On 14 small reactions of ours, the local approximation was 0.014 eV (0.6% of their mean size) from canonical CCSD(T) on average, and at most 0.04 eV (3%), and bound every complex a little too weakly.", "charges_and_bond_orders": "Charges, Wiberg's bond orders (both in intrinsic atomic orbitals) and frontier levels are ωB97M-V's in SMD. Atoms are numbered by their lines in that point's own structure, and angles are in degrees.", "free_energies": "A free energy adds to each method's energy the zero-point and thermal terms of a rigid rotor and harmonic oscillator, with Grimme's free-rotor entropy for soft modes, at 1 mol/L. Each state is the lowest arrangement that was found for it, with no symmetry number or entropy of conformers, so values are for one bond. Changes of conformer and of hydrogen bonds, the moves of protons away from an intermediate's centre or within the reactants' and products' complexes, and a metal's uptake of water are all taken to be fast.", "barriers_and_rates": "The barrier is the largest rise in free energy along the path, from the separate reactants, their complex, or any intermediate that is reached before that rise's top. B3LYP-D4, with estimated thermal terms, judges which minima off the path are so reached. But where such a minimum seemed deep enough to raise the barrier, and its way in lay within about 30 kJ/mol of that top, ωB97M-V at 25 °C settles it for all methods. Every method's barrier is along the path that is lowest by ωB97M-V, which needn't be its own lowest. Rates are Eyring's, with no tunnelling or recrossing. The continuum is that of pure water at 25 °C at every temperature, which is a rough stand-in for a hot or concentrated bath, and its own entropy is counted in the energy. Bringing molecules together costs a gas's entropy here, so a barrier from the separate reactants probably grows too fast with temperature, by roughly 15 kJ/mol in 100 K, and these rates give no reliable activation energy."}, "known_errors": "These calculations missed their check against measurements, in every method. On 31 measured rates of molecules in water, ωB97M-V's barriers are 13 kJ/mol (17%) off on average, which is over a hundredfold in rate. It orders 49 of 53 clearly different pairs of molecules' rates rightly, but its differences are about as far off as the measured ones are large. Against 19 etch rates of Si, Ge and their compounds, each taken as one site's barrier, it's 27 kJ/mol (30%) off, and orders only 16 of 21 clear pairs rightly, so it doesn't predict selectivities. Its 22 activation energies are 30 kJ/mol (51%) too low on average. No molecule tested an oxidation, fluoride's attack on Si, or any bond of Si or Ge but Si–O, and nothing tested HfO₂, ZrO₂, a low-k film or any III–V compound but AlN. For metals, ωB97M-V's barriers are 15 kJ/mol (29%) too low on average for eight exchanges on dissolved Al and Ga. Against nine etch rates of metals' oxides they are 44 (54%) too low, and order only 8 of 14 clear pairs rightly. In our own tests, three new searches in place of the one, with an earlier and less thorough way of following them up, moved 102 barriers by 4 kJ/mol (6%) on average, 13 of them by over 10, and by at most 26. Converging and vibrating the structures again in a triple-zeta basis on every atom moved 21 smaller cases' barriers by 1.2 kJ/mol (1.4%) on average, and by at most 4. The forces leave out the grid's response. Adding it, on a finer grid, moved 34 structures' free energies by 0.3 kJ/mol on average (0.4% of a typical barrier), and by at most 3.", "separate_reactants": {"about": "The zero of every level is the cluster alone at 1 mol/L, and the etchant together with its waters at 1 mol/L, each in the continuum. That leaves out the coming together of Cl⁻ and H₃O⁺ from a dilute bath, whose free energy is +22 kJ/mol by ωB97M-V at 1 mol/L, from three waters round each. Its metal has taken up no more water there, so the other levels include any that it then binds.", "cluster": {"centre": "In2", "centre's_charge": 1.25, "centre's_neighbours": [{"atoms": "In2–Sb5", "group": "SbH₂, which leaves", "length_ang": 2.779, "bond_order": 0.98, "charge": 0.1}, {"atoms": "In2–O1", "group": "OH₂", "length_ang": 2.359, "bond_order": 0.22, "charge": -0.73, "hydrogen_bonds_accepted": 0, "angle_from_the_leaving_atom": 110}, {"atoms": "In2–O3", "group": "OH", "length_ang": 2.087, "bond_order": 0.55, "charge": -1.02, "hydrogen_bonds_accepted": 0, "angle_from_the_leaving_atom": 129}, {"atoms": "In2–O4", "group": "OH", "length_ang": 2.087, "bond_order": 0.55, "charge": -1.03, "hydrogen_bonds_accepted": 0, "angle_from_the_leaving_atom": 123}], "highest_filled_eV": -8.595, "lowest_empty_eV": 0.283}, "etchant_with_its_waters": {"molecules": "Cl⁻ + H₃O⁺ + 2 H₂O", "highest_filled_eV": -9.665}}, "mechanism": "binding first: the metal takes a new group, beside its waters or in place of one, and the bond breaks afterwards", "lowest_path_found": [{"point": "the reactants' complex", "molecules": "InSbH₇O₃⁺ + Cl⁻ + 3 H₂O", "free_energy_at_25_C_kJ_per_mol": {"ωB97M-V": -52.9, "PBE0-D3(BJ)": -54.4, "r²SCAN-D4": -52.5, "LC-ωPBE-D3(BJ)": -47.3, "ωB97M-V in C-PCM": -57.6}, "energy_without_thermal_terms_by_ωB97M-V_kJ_per_mol": -126.5, "centre": "In2", "centre's_charge": 1.22, "centre's_neighbours": [{"atoms": "In2–Sb5", "group": "SbH₂, which leaves", "length_ang": 2.77, "bond_order": 1.03, "charge": 0.19}, {"atoms": "In2–O1", "group": "OH", "length_ang": 2.082, "bond_order": 0.54, "charge": -0.94, "hydrogen_bonds_accepted": 1, "angle_from_the_leaving_atom": 142}, {"atoms": "In2–O3", "group": "OH₂", "length_ang": 2.269, "bond_order": 0.29, "charge": -0.75, "hydrogen_bonds_accepted": 0, "angle_from_the_leaving_atom": 115}, {"atoms": "In2–O4", "group": "OH₂", "length_ang": 2.229, "bond_order": 0.32, "charge": -0.76, "hydrogen_bonds_accepted": 0, "angle_from_the_leaving_atom": 112}], "imaginary_modes_counted_as_real_per_cm": ["33i"]}, {"point": "saddle 1", "what": "Between the two ends of its descents, In2–Cl6 forms.", "unstable_mode_per_cm": "47i", "that_mode_mostly_changes": ["In2–Cl6"], "free_energy_at_25_C_kJ_per_mol": {"ωB97M-V": -40.7, "PBE0-D3(BJ)": -38.0, "r²SCAN-D4": -40.3, "LC-ωPBE-D3(BJ)": -32.0, "ωB97M-V in C-PCM": -58.0}, "energy_without_thermal_terms_by_ωB97M-V_kJ_per_mol": -115.5, "centre": "In2", "centre's_charge": 1.14, "centre's_neighbours": [{"atoms": "In2–Sb5", "group": "SbH₂, which leaves", "length_ang": 2.777, "bond_order": 1.02, "charge": 0.17}, {"atoms": "In2–O1", "group": "OH", "length_ang": 2.132, "bond_order": 0.47, "charge": -0.96, "hydrogen_bonds_accepted": 1, "angle_from_the_leaving_atom": 120}, {"atoms": "In2–O3", "group": "OH₂", "length_ang": 2.263, "bond_order": 0.31, "charge": -0.74, "hydrogen_bonds_accepted": 0, "angle_from_the_leaving_atom": 122}, {"atoms": "In2–O4", "group": "OH₂", "length_ang": 2.252, "bond_order": 0.3, "charge": -0.74, "hydrogen_bonds_accepted": 0, "angle_from_the_leaving_atom": 132}, {"atoms": "In2–Cl6", "group": "Cl", "length_ang": 3.02, "bond_order": 0.27, "charge": -0.71, "hydrogen_bonds_accepted": 1, "angle_from_the_leaving_atom": 86}]}, {"point": "intermediate 1", "what": "an intermediate with the bond whole, and a new group other than water on the metal", "molecules": "InSbH₅O₂Cl + 4 H₂O", "free_energy_at_25_C_kJ_per_mol": {"ωB97M-V": -76.6, "PBE0-D3(BJ)": -81.8, "r²SCAN-D4": -76.2, "LC-ωPBE-D3(BJ)": -77.1, "ωB97M-V in C-PCM": -94.9}, "energy_without_thermal_terms_by_ωB97M-V_kJ_per_mol": -139.5, "centre": "In2", "centre's_charge": 1.08, "centre's_neighbours": [{"atoms": "In2–Sb5", "group": "SbH₂, which leaves", "length_ang": 2.78, "bond_order": 1.0, "charge": 0.14}, {"atoms": "In2–O1", "group": "OH₂", "length_ang": 2.228, "bond_order": 0.33, "charge": -0.77, "hydrogen_bonds_accepted": 0, "angle_from_the_leaving_atom": 111}, {"atoms": "In2–O4", "group": "OH", "length_ang": 2.119, "bond_order": 0.45, "charge": -0.89, "hydrogen_bonds_accepted": 2, "angle_from_the_leaving_atom": 125}, {"atoms": "In2–Cl6", "group": "Cl", "length_ang": 2.471, "bond_order": 0.66, "charge": -0.56, "hydrogen_bonds_accepted": 0, "angle_from_the_leaving_atom": 123}]}, {"point": "saddle 2", "what": "Between the two ends of its descents, H17 moves from O8 to O7, H18 moves from O7 to Sb5 and H19 moves from O1 to O8.", "unstable_mode_per_cm": "721i", "that_mode_mostly_changes": ["O7–H18", "Sb5–H18"], "free_energy_at_25_C_kJ_per_mol": {"ωB97M-V": 56.8, "PBE0-D3(BJ)": 46.5, "r²SCAN-D4": 49.2, "LC-ωPBE-D3(BJ)": 40.4, "ωB97M-V in C-PCM": 57.8}, "energy_without_thermal_terms_by_ωB97M-V_kJ_per_mol": 0.1, "centre": "In2", "centre's_charge": 1.23, "centre's_neighbours": [{"atoms": "In2–Sb5", "group": "SbH₃, which leaves", "length_ang": 2.776, "bond_order": 0.78, "charge": 0.4}, {"atoms": "In2–O1", "group": "OH", "length_ang": 2.098, "bond_order": 0.49, "charge": -0.95, "hydrogen_bonds_accepted": 1, "angle_from_the_leaving_atom": 109}, {"atoms": "In2–O4", "group": "OH", "length_ang": 2.087, "bond_order": 0.51, "charge": -0.96, "hydrogen_bonds_accepted": 1, "angle_from_the_leaving_atom": 114}, {"atoms": "In2–Cl6", "group": "Cl", "length_ang": 2.449, "bond_order": 0.69, "charge": -0.54, "hydrogen_bonds_accepted": 0, "angle_from_the_leaving_atom": 119}], "other_changing_bonds": [{"atoms": "Sb5–H18", "length_ang": 1.811, "bond_order": 0.73}, {"atoms": "O7–H18", "length_ang": 1.478, "bond_order": 0.22}]}, {"point": "intermediate 2", "what": "an intermediate with the bond whole, and a new group other than water on the metal", "molecules": "InSbH₉O₄Cl + 2 H₂O", "free_energy_at_25_C_kJ_per_mol": {"ωB97M-V": -1.8, "PBE0-D3(BJ)": 14.5, "r²SCAN-D4": 1.6, "LC-ωPBE-D3(BJ)": -9.0, "ωB97M-V in C-PCM": -12.2}, "energy_without_thermal_terms_by_ωB97M-V_kJ_per_mol": -60.4, "centre": "In2", "centre's_charge": 1.32, "centre's_neighbours": [{"atoms": "In2–Sb5", "group": "SbH₃, which leaves", "length_ang": 3.091, "bond_order": 0.42, "charge": 0.5}, {"atoms": "In2–O1", "group": "OH₂", "length_ang": 2.297, "bond_order": 0.26, "charge": -0.74, "hydrogen_bonds_accepted": 0, "angle_from_the_leaving_atom": 168}, {"atoms": "In2–O3", "group": "OH₂", "length_ang": 2.337, "bond_order": 0.23, "charge": -0.74, "hydrogen_bonds_accepted": 0, "angle_from_the_leaving_atom": 86}, {"atoms": "In2–O4", "group": "OH", "length_ang": 2.104, "bond_order": 0.49, "charge": -0.94, "hydrogen_bonds_accepted": 1, "angle_from_the_leaving_atom": 89}, {"atoms": "In2–Cl6", "group": "Cl", "length_ang": 2.507, "bond_order": 0.61, "charge": -0.59, "hydrogen_bonds_accepted": 0, "angle_from_the_leaving_atom": 97}, {"atoms": "In2–O7", "group": "OH", "length_ang": 2.107, "bond_order": 0.49, "charge": -0.94, "hydrogen_bonds_accepted": 1, "angle_from_the_leaving_atom": 90}]}, {"point": "saddle 3", "what": "Between the two ends of its descents, In2–Sb5 breaks.", "unstable_mode_per_cm": "30i", "that_mode_mostly_changes": ["In2–Sb5"], "free_energy_at_25_C_kJ_per_mol": {"ωB97M-V": 1.8, "PBE0-D3(BJ)": 20.7, "r²SCAN-D4": 8.9, "LC-ωPBE-D3(BJ)": -1.4, "ωB97M-V in C-PCM": -16.4}, "energy_without_thermal_terms_by_ωB97M-V_kJ_per_mol": -53.4, "centre": "In2", "centre's_charge": 1.41, "centre's_neighbours": [{"atoms": "In2–Sb5", "group": "SbH₃, which leaves", "length_ang": 3.574, "bond_order": 0.2, "charge": 0.41}, {"atoms": "In2–O1", "group": "OH₂", "length_ang": 2.311, "bond_order": 0.26, "charge": -0.74, "hydrogen_bonds_accepted": 0, "angle_from_the_leaving_atom": 87}, {"atoms": "In2–O3", "group": "OH", "length_ang": 2.091, "bond_order": 0.51, "charge": -0.95, "hydrogen_bonds_accepted": 1, "angle_from_the_leaving_atom": 179}, {"atoms": "In2–O4", "group": "OH", "length_ang": 2.087, "bond_order": 0.51, "charge": -0.94, "hydrogen_bonds_accepted": 1, "angle_from_the_leaving_atom": 74}, {"atoms": "In2–Cl6", "group": "Cl", "length_ang": 2.442, "bond_order": 0.67, "charge": -0.54, "hydrogen_bonds_accepted": 0, "angle_from_the_leaving_atom": 76}, {"atoms": "In2–O7", "group": "OH₂", "length_ang": 2.304, "bond_order": 0.27, "charge": -0.74, "hydrogen_bonds_accepted": 0, "angle_from_the_leaving_atom": 82}]}, {"point": "the products' complex", "molecules": "InH₆O₄Cl + SbH₃ + 2 H₂O", "free_energy_at_25_C_kJ_per_mol": {"ωB97M-V": -12.9, "PBE0-D3(BJ)": 4.2, "r²SCAN-D4": -5.7, "LC-ωPBE-D3(BJ)": -16.6, "ωB97M-V in C-PCM": -16.4}, "energy_without_thermal_terms_by_ωB97M-V_kJ_per_mol": -68.0, "centre": "In2", "centre's_charge": 1.46, "centre's_neighbours": [{"atoms": "In2–Sb5", "group": "SbH₃, which leaves", "length_ang": 4.505, "bond_order": 0, "charge": 0.36}, {"atoms": "In2–O1", "group": "OH", "length_ang": 2.07, "bond_order": 0.54, "charge": -0.94, "hydrogen_bonds_accepted": 1}, {"atoms": "In2–O3", "group": "OH", "length_ang": 2.071, "bond_order": 0.53, "charge": -0.95, "hydrogen_bonds_accepted": 1}, {"atoms": "In2–O4", "group": "OH₂", "length_ang": 2.321, "bond_order": 0.26, "charge": -0.74, "hydrogen_bonds_accepted": 0}, {"atoms": "In2–Cl6", "group": "Cl", "length_ang": 2.422, "bond_order": 0.71, "charge": -0.53, "hydrogen_bonds_accepted": 0}, {"atoms": "In2–O8", "group": "OH₂", "length_ang": 2.31, "bond_order": 0.26, "charge": -0.73, "hydrogen_bonds_accepted": 0}]}], "barrier": {"at_25_C_kJ_per_mol": {"ωB97M-V": 133.4, "PBE0-D3(BJ)": 128.3, "r²SCAN-D4": 125.5, "LC-ωPBE-D3(BJ)": 117.5, "ωB97M-V in C-PCM": 152.8}, "range_over_the_methods_kJ_per_mol": 35.3, "that_range_as_percent_of_ωB97M-V's_barrier": 26, "by_ωB97M-V_it_runs": "from intermediate 1 to saddle 2", "its_parts_by_ωB97M-V_kJ_per_mol": {"energy_in_a_vacuum": 181.0, "the_continuum": -41.4, "zero_point_energy": -13.4, "thermal_enthalpy": -3.4, "minus_T_times_entropy": 10.6}, "the_same_rise_by_the_structures'_B3LYP-D4_kJ_per_mol": 135.4}, "rates": [{"celsius": 25, "barrier_by_ωB97M-V_kJ_per_mol": 133.4, "log10_of_the_rate_per_second_with_1_mol_per_L_of_etchant_with_its_parts_together": {"ωB97M-V": -10.6, "PBE0-D3(BJ)": -9.7, "r²SCAN-D4": -9.2, "LC-ωPBE-D3(BJ)": -7.8, "ωB97M-V in C-PCM": -14.0}}, {"celsius": 80, "barrier_by_ωB97M-V_kJ_per_mol": 134.9, "log10_of_the_rate_per_second_with_1_mol_per_L_of_etchant_with_its_parts_together": {"ωB97M-V": -7.1, "PBE0-D3(BJ)": -6.3, "r²SCAN-D4": -5.9, "LC-ωPBE-D3(BJ)": -4.7, "ωB97M-V in C-PCM": -9.9}}], "another_path": {"mechanism": "binding first: the metal takes a new group, beside its waters or in place of one, and the bond breaks afterwards", "points": ["the reactants' complex", {"point": "saddle 4", "what": "Between the two ends of its descents, H16 moves from Cl6 to Sb5.", "unstable_mode_per_cm": "487i", "that_mode_mostly_changes": ["Cl6–H16", "Sb5–H16"], "free_energy_at_25_C_kJ_per_mol": {"ωB97M-V": 64.4, "PBE0-D3(BJ)": 58.0, "r²SCAN-D4": 53.9, "LC-ωPBE-D3(BJ)": 51.4, "ωB97M-V in C-PCM": 66.5}, "energy_without_thermal_terms_by_ωB97M-V_kJ_per_mol": 19.0, "centre": "In2", "centre's_charge": 1.34, "centre's_neighbours": [{"atoms": "In2–Sb5", "group": "SbH₃, which leaves", "length_ang": 2.779, "bond_order": 0.79, "charge": 0.36}, {"atoms": "In2–O1", "group": "OH", "length_ang": 2.093, "bond_order": 0.5, "charge": -0.95, "hydrogen_bonds_accepted": 1, "angle_from_the_leaving_atom": 118}, {"atoms": "In2–O3", "group": "OH₂", "length_ang": 2.318, "bond_order": 0.25, "charge": -0.75, "hydrogen_bonds_accepted": 0, "angle_from_the_leaving_atom": 96}, {"atoms": "In2–O4", "group": "OH", "length_ang": 2.072, "bond_order": 0.58, "charge": -1.0, "hydrogen_bonds_accepted": 0, "angle_from_the_leaving_atom": 128}, {"atoms": "In2–O8", "group": "OH₂", "length_ang": 2.429, "bond_order": 0.21, "charge": -0.72, "hydrogen_bonds_accepted": 0, "angle_from_the_leaving_atom": 94}], "other_changing_bonds": [{"atoms": "Sb5–H16", "length_ang": 1.873, "bond_order": 0.64}, {"atoms": "Cl6–H16", "length_ang": 1.701, "bond_order": 0.32}]}, {"point": "intermediate 3", "what": "an intermediate with the bond whole, and no new group other than water on the metal", "molecules": "InSbH₁₁O₅⁺ + Cl⁻ + H₂O", "free_energy_at_25_C_kJ_per_mol": {"ωB97M-V": 17.8, "PBE0-D3(BJ)": 36.5, "r²SCAN-D4": 23.8, "LC-ωPBE-D3(BJ)": 11.5, "ωB97M-V in C-PCM": 18.1}, "energy_without_thermal_terms_by_ωB97M-V_kJ_per_mol": -39.8, "centre": "In2", "centre's_charge": 1.42, "centre's_neighbours": [{"atoms": "In2–Sb5", "group": "SbH₃, which leaves", "length_ang": 2.937, "bond_order": 0.54, "charge": 0.56}, {"atoms": "In2–O1", "group": "OH", "length_ang": 2.086, "bond_order": 0.55, "charge": -1.01, "hydrogen_bonds_accepted": 0, "angle_from_the_leaving_atom": 99}, {"atoms": "In2–O3", "group": "OH₂", "length_ang": 2.35, "bond_order": 0.24, "charge": -0.73, "hydrogen_bonds_accepted": 0, "angle_from_the_leaving_atom": 91}, {"atoms": "In2–O7", "group": "OH₂", "length_ang": 2.307, "bond_order": 0.27, "charge": -0.75, "hydrogen_bonds_accepted": 0, "angle_from_the_leaving_atom": 87}, {"atoms": "In2–O8", "group": "OH₂", "length_ang": 2.305, "bond_order": 0.26, "charge": -0.73, "hydrogen_bonds_accepted": 0, "angle_from_the_leaving_atom": 169}, {"atoms": "In2–O9", "group": "OH", "length_ang": 2.112, "bond_order": 0.48, "charge": -0.95, "hydrogen_bonds_accepted": 1, "angle_from_the_leaving_atom": 99}]}, {"point": "saddle 5", "what": "Between the two ends of its descents, In2–Cl6 forms.", "unstable_mode_per_cm": "60i", "that_mode_mostly_changes": ["In2–Cl6"], "free_energy_at_25_C_kJ_per_mol": {"ωB97M-V": 29.8, "PBE0-D3(BJ)": 46.1, "r²SCAN-D4": 40.5, "LC-ωPBE-D3(BJ)": 19.8, "ωB97M-V in C-PCM": 36.5}, "energy_without_thermal_terms_by_ωB97M-V_kJ_per_mol": -23.6, "centre": "In2", "centre's_charge": 1.33, "centre's_neighbours": [{"atoms": "In2–Sb5", "group": "SbH₃, which leaves", "length_ang": 2.859, "bond_order": 0.61, "charge": 0.59}, {"atoms": "In2–O1", "group": "OH", "length_ang": 2.087, "bond_order": 0.54, "charge": -1.02, "hydrogen_bonds_accepted": 0, "angle_from_the_leaving_atom": 105}, {"atoms": "In2–O3", "group": "OH₂", "length_ang": 2.327, "bond_order": 0.25, "charge": -0.74, "hydrogen_bonds_accepted": 0, "angle_from_the_leaving_atom": 89}, {"atoms": "In2–O4", "group": "OH", "length_ang": 2.067, "bond_order": 0.57, "charge": -1.0, "hydrogen_bonds_accepted": 0, "angle_from_the_leaving_atom": 151}, {"atoms": "In2–Cl6", "group": "Cl", "length_ang": 3.055, "bond_order": 0.24, "charge": -0.68, "hydrogen_bonds_accepted": 2, "angle_from_the_leaving_atom": 75}, {"atoms": "In2–O8", "group": "OH₂", "length_ang": 2.335, "bond_order": 0.25, "charge": -0.74, "hydrogen_bonds_accepted": 0, "angle_from_the_leaving_atom": 87}], "other_imaginary_modes_counted_as_real_per_cm": ["11i"]}, "intermediate 2", "saddle 3", "the products' complex"], "barrier_at_25_C_kJ_per_mol": {"ωB97M-V": 141.0, "PBE0-D3(BJ)": 139.8, "r²SCAN-D4": 130.1, "LC-ωPBE-D3(BJ)": 128.5, "ωB97M-V in C-PCM": 161.4}}, "net_reaction": {"about": "That bond's reaction with the neutral reagent, between separate molecules in the continuum with no explicit water, each at 1 mol/L but for water, which is pure. Against eight measured equilibria, ωB97M-V's net reactions are 28 kJ/mol (109%) too favourable for the four in which HF replaces a borate's OH, and 6 (47%) off on average for the rest.", "smiles": "Cl + [OH][In]([OH])(<-[OH2])[SbH2] >> [OH][In]([OH])(<-[OH2])[Cl] + [SbH3]", "free_energy_at_25_C_kJ_per_mol": {"ωB97M-V": -35.5, "PBE0-D3(BJ)": -27.2, "r²SCAN-D4": -32.9, "LC-ωPBE-D3(BJ)": -38.3, "CCSD(T)": -35.0, "ωB97M-V in C-PCM": -33.7}, "energy_without_thermal_terms_by_ωB97M-V_kJ_per_mol": -30.0}, "starts_in_the_search": 9162, "doubts": ["Some of these results are doubtful; see the notes after them."], "series": ["In(OH)₂(H₂O) bound to an element of group V, in which what changes is the group that leaves", "M(OH)₂(H₂O)–SbH₂, in which what changes is the element M", "In(OH)₂(H₂O)–SbH₂ with each etchant"], "structures_ang": {"the separate cluster": ["O -1.112 -1.360 -0.042", "In -0.034 0.737 -0.012", "O -0.650 1.147 -1.964", "O -1.577 1.599 1.098", "Sb 2.546 0.442 0.978", "H -0.655 -2.000 -0.615", "H 0.086 0.996 -2.576", "H -1.125 -1.775 0.838", "H -2.349 1.727 0.526", "H 1.992 -0.805 2.027", "H 2.879 -0.708 -0.257"], "the reactants' complex": ["O -0.468 2.311 -1.329", "In -0.928 1.260 0.408", "O -1.198 -0.686 -0.728", "O 1.225 0.844 0.813", "Sb -2.398 1.466 2.747", "Cl 0.481 -3.011 0.403", "O 0.187 0.258 -2.867", "O 2.150 -0.737 -1.154", "O 1.119 -1.021 2.735", "H -1.208 2.878 -1.595", "H -0.707 -1.451 -0.322", "H 1.271 0.224 1.595", "H 1.632 0.325 0.059", "H -2.614 -0.239 2.709", "H -3.832 1.697 1.827", "H -0.044 0.303 -3.806", "H -0.780 -0.547 -1.616", "H -0.058 1.140 -2.456", "H 1.724 -1.538 -0.775", "H 1.555 -0.464 -1.887", "H 0.932 -1.745 2.088", "H 1.959 -1.269 3.152"], "saddle 1": ["O -0.211 -2.220 -0.718", "In -0.872 -0.240 -1.153", "O 1.217 0.529 -0.746", "O -1.580 -0.231 0.985", "Sb -2.179 0.290 -3.545", "Cl -1.653 2.559 -0.330", "O 0.980 2.331 1.266", "O 1.976 -1.704 0.581", "O 0.612 -0.205 2.482", "H -0.126 -2.721 -1.544", "H 1.715 -0.221 -0.328", "H -0.785 -0.278 1.605", "H -1.925 0.680 1.087", "H -3.677 0.298 -2.701", "H -2.338 -1.394 -3.866", "H 0.115 2.638 0.902", "H 1.534 3.122 1.355", "H 1.238 1.250 -0.064", "H 2.709 -2.330 0.488", "H 1.186 -2.079 0.071", "H 0.862 0.707 2.225", "H 1.202 -0.780 1.945"], "intermediate 1": ["O 1.531 -0.781 -0.255", "In -0.532 -1.615 -0.156", "O -0.486 1.663 1.966", "O -1.458 0.291 -0.105", "Sb -0.752 -3.544 1.833", "Cl -0.654 -2.150 -2.565", "O -0.760 1.929 -2.070", "O 1.971 0.529 2.027", "O 1.801 1.063 -2.162", "H 1.657 -0.102 -0.981", "H -2.418 0.191 -0.009", "H 1.757 -0.317 0.603", "H -0.884 1.182 1.183", "H -1.978 -4.345 0.930", "H -1.931 -2.583 2.636", "H -1.275 1.704 -2.859", "H 1.085 0.978 2.086", "H -1.084 1.304 -1.356", "H 2.013 -0.057 2.798", "H -0.451 2.595 1.703", "H 0.870 1.409 -2.222", "H 1.979 0.656 -3.024"], "saddle 2": ["O 1.506 -1.870 1.249", "In -0.591 -1.840 1.297", "O -0.906 2.720 -0.922", "O -0.838 -0.207 2.574", "Sb -1.554 -1.434 -1.275", "Cl -1.314 -3.837 2.516", "O 0.465 0.876 -2.365", "O 2.123 0.187 -0.289", "O 0.408 1.808 1.260", "H 1.822 -2.714 0.894", "H -1.781 -0.024 2.701", "H -0.685 3.657 -1.030", "H -0.479 2.447 -0.064", "H -3.188 -1.023 -1.225", "H -1.629 -2.904 -2.096", "H -0.016 1.637 -1.940", "H 1.143 0.615 -1.688", "H -0.524 -0.188 -2.091", "H 1.954 -0.642 0.260", "H 3.082 0.322 -0.290", "H 1.090 1.308 0.760", "H -0.087 1.104 1.764"], "intermediate 2": ["O -0.543 -0.918 2.361", "In 0.225 0.357 0.611", "O -0.660 -1.410 -0.638", "O 1.975 -0.810 0.592", "Sb 1.083 1.566 -2.101", "Cl 1.091 2.219 2.048", "O -1.717 1.131 0.346", "O -3.015 0.076 2.383", "O 1.721 -2.160 -1.664", "H -0.066 -0.772 3.194", "H 0.087 -1.777 -1.183", "H -1.681 2.099 0.393", "H 2.745 -0.227 0.674", "H 2.712 1.512 -2.590", "H 0.443 0.893 -3.525", "H 0.814 3.191 -2.527", "H -1.324 -1.090 -1.269", "H -3.702 -0.524 2.057", "H 1.978 -1.639 -0.845", "H -2.649 0.540 1.568", "H -1.493 -0.659 2.530", "H 1.976 -1.599 -2.412"], "saddle 3": ["O -1.079 0.924 -1.915", "In -0.437 -0.431 -0.157", "O -0.726 -2.171 -1.279", "O 1.542 0.125 -0.515", "Sb 0.130 2.560 1.715", "Cl -2.582 -0.006 0.929", "O 0.255 -1.411 1.810", "O 2.697 -0.351 1.818", "O -1.767 -1.128 -3.486", "H -1.390 0.298 -2.630", "H -1.254 -2.816 -0.785", "H 2.412 -0.144 0.878", "H 1.879 -0.419 -1.245", "H -1.042 3.810 1.805", "H 1.435 3.665 1.859", "H 0.073 2.289 3.407", "H 1.187 -1.096 1.995", "H -0.278 -1.157 2.582", "H -1.453 -1.663 -2.698", "H 3.427 -0.983 1.739", "H -0.309 1.388 -2.284", "H -2.722 -1.283 -3.545"], "the products' complex": ["O 0.137 -1.666 -0.698", "In 0.546 0.298 -1.208", "O -0.301 1.930 -0.255", "O -1.247 0.218 -2.681", "Sb -0.088 -0.480 3.183", "Cl 2.064 0.725 -3.046", "O 1.499 2.591 1.567", "O 2.261 0.338 0.338", "O -2.282 -2.049 -1.700", "H 0.269 -1.775 0.258", "H -0.666 2.553 -0.901", "H -1.781 -0.592 -2.442", "H -0.996 0.108 -3.613", "H -1.202 -0.483 1.878", "H -0.935 -1.753 3.971", "H 0.739 2.485 0.923", "H 1.125 2.377 2.436", "H 2.116 1.140 0.917", "H 0.929 -1.610 2.375", "H 2.200 -0.430 0.930", "H -2.973 -1.906 -1.035", "H -1.415 -2.022 -1.198"], "saddle 4": ["O -0.598 -0.683 1.941", "In -0.474 -1.189 -0.086", "O -2.087 0.443 -0.421", "O -1.904 -2.558 -0.697", "Sb 1.484 0.033 -1.633", "Cl 1.249 3.554 -2.172", "O 0.494 1.725 2.127", "O 0.980 -3.008 0.603", "O -0.944 2.783 0.073", "H -0.086 -1.319 2.464", "H -2.448 0.421 -1.321", "H -1.488 -3.427 -0.802", "H -0.385 2.482 0.836", "H 1.553 -0.844 -3.081", "H 2.969 -0.450 -0.981", "H 1.431 1.876 -1.963", "H 0.093 0.804 2.121", "H 0.270 2.099 2.992", "H 0.502 -3.706 1.082", "H 1.380 -3.457 -0.160", "H -1.685 1.357 -0.305", "H -0.307 3.063 -0.616"], "intermediate 3": ["O 0.276 0.218 2.811", "In -0.011 0.111 0.747", "O 2.299 -0.277 0.557", "O -2.294 -0.565 -2.108", "Sb 0.342 2.956 0.103", "Cl 2.142 -2.910 -1.222", "O 0.302 -0.323 -1.497", "O 0.001 -2.187 0.921", "O -2.099 -0.024 0.456", "H 0.144 1.135 3.095", "H 2.475 -1.102 0.042", "H -0.871 -2.568 0.723", "H -2.364 -0.367 -1.123", "H -0.334 3.549 -1.330", "H -0.296 4.094 1.180", "H 1.900 3.593 -0.057", "H 0.828 -1.147 -1.625", "H -0.599 -0.497 -1.887", "H 2.681 -0.431 1.436", "H 0.625 -2.594 0.265", "H -2.626 -1.469 -2.217", "H -2.521 0.804 0.731"], "saddle 5": ["O -2.671 0.941 -1.280", "In -1.034 0.421 -0.095", "O -0.217 2.560 -0.510", "O -1.623 0.968 1.810", "Sb 0.903 -0.623 -1.921", "Cl 1.406 -0.260 1.612", "O 0.242 -3.153 1.111", "O -1.826 -1.765 0.122", "O 2.258 2.562 0.506", "H -3.061 0.138 -1.656", "H 0.716 2.659 -0.168", "H 2.384 3.196 1.230", "H -0.887 0.743 2.400", "H 1.447 -2.194 -1.651", "H 0.522 -0.703 -3.566", "H 2.365 0.213 -1.983", "H 0.743 -2.346 1.365", "H 0.063 -3.611 1.946", "H -0.168 2.730 -1.465", "H -2.578 -1.803 0.735", "H 2.147 1.690 0.948", "H -1.127 -2.363 0.510"]}, "notes_on_the_results": {"doubts": ["For saddle 3: the surface is so flat that the vibrations don't confirm it as a saddle."]}, "run_times": ["search by a learned potential (OrbMol-v2) plus a model of solvation, 7 runs (11 to 22 atoms): 65 to 1,197 s each on 16 vCPUs (AMD EPYC, Intel Xeon).", "convergence of saddles, with the descents to their ends, by B3LYP-D4 in C-PCM water, in PySCF, 8 runs (22 atoms): 391 to 954 s each on 8 vCPUs (AMD EPYC, Intel Xeon).", "relaxation of the lowest candidates by B3LYP-D4 in C-PCM water, in PySCF, 7 runs (22 atoms): 377 to 800 s each on 8 vCPUs (AMD EPYC, Intel Xeon).", "vibrations by B3LYP-D4 in C-PCM water, in PySCF, 13 runs (22 atoms): 469 to 1,044 s each on 16 vCPUs (AMD EPYC, Intel Xeon).", "def2-TZVPD single points in PySCF, in four functionals in SMD water, and in ωB97M-V also in C-PCM and a vacuum, 20 runs (2 to 22 atoms): 9 to 1,003 s each on 4 vCPUs (AMD EPYC, Intel Xeon).", "relaxation of the lowest candidates by B3LYP-D4 in C-PCM water, in PySCF, 5 runs (2 to 11 atoms): 12 to 324 s each on 4 vCPUs (AMD EPYC).", "vibrations by B3LYP-D4 in C-PCM water, in PySCF, 5 runs (2 to 11 atoms): 7 to 253 s each on 4 vCPUs (AMD EPYC).", "search by a learned potential (OrbMol-v2) plus a model of solvation, 3 runs (2 to 9 atoms): 9 to 236 s each on 4 vCPUs (AMD EPYC)."]}